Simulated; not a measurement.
{"formula": "TlSnPS4", "space_group": "Pna2_1", "property": "relaxed structure and formation energy", "method": {"name": "r²SCAN+rVV10", "program": "our DFT code", "known_error": "On compounds with a large volume per atom in our tests, it missed measured formation enthalpies by 0.06 eV per atom and volumes by 1.7% on average. Its competing phases and elements may have used any of our builds. Put on one zero, their energies agreed within 0.13 meV per atom in nine of ten, but about one magnetic run in fifty ended in another state."}, "notes": ["A learned potential took the relaxation's first steps, and DFT finished it. No distortion of lower symmetry was looked for, except any that an order of spins or orbitals brings, so the crystal may be unstable against one.", "The values with spin–orbit coupling rest on a further run, with no atom moved. All the others leave it out. In our tests on six compounds, our DFT code and VASP differed by 0.01 eV per atom on average in the coupling's effect on the formation energy.", "The hull is built from a list of measured and predicted phases of these elements, in the same method. Most of those were relaxed by a learned potential and then loosely by DFT, which in a few left the potential's cell as it was.", "Without spin–orbit coupling, which lowers free atoms of Tl, Pb, Bi and Po, the cohesive energy is too high.", "A label such as S1 counts that element's sites, in the structure's order.", "The gap in r²SCAN+rVV10 is typically 20 to 30% too narrow, by our tests.", "With spin–orbit coupling a gap in r²SCAN+rVV10 is usually too narrow, so it needn't be nearer the real one than the gap without."], "values": {"formation_energy_eV_per_atom": -0.476, "energy_above_hull_meV_per_atom": 2, "cohesive_energy_eV_per_atom": 3.57, "band_gap_eV": 1.75, "gap_is_direct": true, "least_direct_gap_eV": 1.75, "density_g_per_cm3": 4.64, "volume_Å3_per_atom": 24.65, "magnetic_order": "none", "formation_energy_with_spin_orbit_eV_per_atom": -0.449, "band_gap_with_spin_orbit_eV": 1.62, "least_direct_gap_with_spin_orbit_eV": 1.62, "dimensions_of_bonding": 3, "is_polar": true, "nearest_neighbours_Å": {"P–S": 2.03, "Sn–S": 2.69, "Tl–S": 3.1}, "neighbours": {"Tl": "8 S at 3.10 to 3.46 Å [1 more S at 3.90 Å]", "Sn": "6 S at 2.69 to 3.14 Å [1 more S at 3.35 Å]", "P": "4 S (1 at 2.03, 1 at 2.04 and 2 at 2.06 Å)", "S1": "1 P at 2.06 Å, 1 Sn at 2.69 Å (P–S–Sn 92°) and 3 Tl (1 at 3.39, 1 at 3.40 and 1 at 3.46 Å)", "S2": "1 P at 2.06 Å, 2 Sn at 2.85 and 2.97 Å and 1 Tl at 3.30 Å", "S3": "1 P at 2.03 Å, 2 Tl at 3.10 and 3.44 Å and 2 Sn at 3.11 and 3.14 Å", "S4": "1 P at 2.04 Å, 1 Sn at 2.87 Å (P–S–Sn 85°) and 2 Tl at 3.24 and 3.28 Å"}, "shortest_distances_of_other_pairs_Å": {"Sn–P": 3.38, "Tl–P": 3.64}, "lowest_mixture_of_other_formulas": [{"formula": "Tl4P2S6", "space_group": "Pbca", "share_of_atoms": 0.429, "formation_energy_eV_per_atom": -0.497, "structure_is_from": "the Materials Project"}, {"formula": "Sn2P2S6", "space_group": "Pc", "share_of_atoms": 0.357, "formation_energy_eV_per_atom": -0.429, "structure_is_from": "the Materials Project"}, {"formula": "SnS2", "space_group": "P-3m1", "share_of_atoms": 0.214, "formation_energy_eV_per_atom": -0.521, "structure_is_from": "the Materials Project"}], "energy_above_that_mixture_meV_per_atom": 2}, "measured": ["Measured on TlSnPS4 (orthorhombic): density 4.61 g/cm³ (X-ray density)."], "structure": {"cell": {"a": 11.819, "b": 8.809, "c": 6.629}, "sites": [["Tl", "4a", 0.1038, 0.1349, 0], ["Sn", "4a", 0.1312, 0.6176, 0.0454], ["P", "4a", 0.1588, 0.3729, 0.4798], ["S", "4a", 0.0463, 0.1947, 0.4943], ["S", "4a", 0.07, 0.5736, 0.4576], ["S", "4a", 0.2374, 0.849, 0.7389], ["S", "4a", 0.2426, 0.8706, 0.2331]], "relaxed_in": "r²SCAN+rVV10", "before_relaxation": {"source": "a calculated one from the Materials Project", "space_group": "Pna2_1", "cell": {"a": 12.228, "b": 8.958, "c": 6.798}, "sites": [["Tl", "4a", 0.1099, 0.1321, 0], ["Sn", "4a", 0.1294, 0.6146, 0.0495], ["P", "4a", 0.1549, 0.3688, 0.4789], ["S", "4a", 0.0427, 0.1967, 0.4957], ["S", "4a", 0.0703, 0.5686, 0.4537], ["S", "4a", 0.2437, 0.8438, 0.7437], ["S", "4a", 0.2486, 0.8666, 0.2266]]}}, "notes_on_the_results": {"notes": ["Through its 8 S, Tl shares a face with 1 Sn, edges with 2 Tl, 3 Sn and 3 P, and corners with 6 Tl, 2 Sn and 2 P. Through its 6 S, Sn shares a face with 1 Tl, edges with 3 Tl and 3 P, and corners with 2 Tl and 4 Sn (Sn–S–Sn 118 to 164°). Through its 4 S, P shares edges with 3 Tl and 3 Sn, and corners with 2 Tl.", "The formation energy is relative to hcp Tl, grey Sn, black P (measured enthalpies usually start from red P or else from white P, which lies higher) and orthorhombic S₈.", "Another structure of this formula, one built by analogy with a form of KSnPS₄, in space group P2_1/c, is level with the crystal, and its volume is about 2% larger.", "No moments survive from a start with parallel spins.", "The band gap is direct, at Γ."]}, "run_times": {"relaxation_and_ground_state": ["Our DFT code, r²SCAN+rVV10 single point (28 atoms, 18 k-points, spin-polarised): 21 s on 16 vCPUs (AMD EPYC).", "Our DFT code, r²SCAN+rVV10 single point (28 atoms, 12 k-points): 44 s on 4 vCPUs (AMD EPYC).", "Our DFT code, r²SCAN+rVV10 relaxation, 2 runs (28 atoms): 22 s (72 k-points, 2 steps) and 35 s (18 k-points, 10 steps) on 16 vCPUs (AMD EPYC).", "Our DFT code, r²SCAN+rVV10 single point with band energies, 2 runs (28 atoms, 18 k-points): 12 s (bands at 4 k-points) and 32 s (bands at 38 k-points) on 16 vCPUs (AMD EPYC).", "Our DFT code, r²SCAN+rVV10+SOC single point with band energies, 2 runs (28 atoms, 12 k-points): 33 s (bands at 11 k-points) and 46 s (with a search for the band edges over many further k-points) on 16 vCPUs (AMD EPYC).", "Together these used 57 vCPU-minutes."]}}